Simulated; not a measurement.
{"material": "amorphous Hf₅₉Bi₁₄Ba₆Te₂₁ oxide", "family": "optical oxide films and glasses", "design": {"base": "Hf", "second": "Ba", "second_percent": 6, "third": "Te", "third_percent": 21, "fourth": "Bi", "fourth_percent": 14}, "nominal_atomic_percent": {"Ba": 2.09, "Bi": 4.88, "Hf": 20.56, "O": 65.16, "Te": 7.32}, "method": "One cell of this glass, which learned potentials quenched from the melt and DFT then relaxed. One cell's values scatter about the glass's. Springs kept the hot anions from pairing. So fast a quench leaves more disorder than a real glass has, and the composition may really crystallise or unmix. VASP then calculated the cells in r²SCAN+rVV10 at one k-point, without spin. A cell counts as relaxed if no force is over 0.15 eV/Å. A learned potential proposes how the ions follow a strain or a field, and directions in which it slides are pinned. That can leave one cell's modulus a fifth too high. The moduli are Voigt's averages, an upper bound. Neighbours are counted within 1.32 times the cation's usual distance to its three nearest anions, and their means are over the cations. The mean bond length averages each kind of bond's median. The formation energy is from the elements' crystals and molecules, whose runs had their own cutoff and k-meshes, with no correction. The electrons' responses are plain r²SCAN's. The spectrum is of independent electrons on a finer mesh, with the empty bands raised by HSE06's shift. Tauc's line is fitted where α is 30,000 to 200,000 per cm, and no gap is given where it ends well below the cells' lowest transitions. The index is at 633 nm, from ε∞ in a finite field, with that spectrum's dispersion.", "check_against_measurements": {"summary": "Against measurements on dense films and bulk glasses of oxides and oxynitrides, this method's mean error, and its root-mean-square error in a change, were: density 1% low and 5% (45 cases); Young's modulus 18% low and 21% (29 cases); index 1% high and 3% (34 cases); dielectric constant κ 3% low and 37% (76 cases); Tauc gap 13% low and 23% (31 cases, and 1 with no value). Over amorphous materials of all sorts, they were 1% high and 2% for 50 bond lengths, and 1% high and 13% for 53 coordination numbers. No formation energy or thermal conductivity was compared.", "properties": {"density": {"bar": "met", "least_change_taken_as_resolved": "12%"}, "Young's modulus": {"bar": "missed, with an error in a change of 21% (23% among films), against a bar of 11% and 64% for predicting no change", "least_change_taken_as_resolved": "26%"}, "refractive index": {"bar": "missed, with an error in a change of 4.1% among films, against a bar of 3.5% and 19% for predicting no change", "least_change_taken_as_resolved": "7%"}, "dielectric constant κ": {"bar": "missed, with an error in a change of 37% (45% among films), against a bar of 15% and 90% for predicting no change", "least_change_taken_as_resolved": "57%"}, "Tauc gap": {"bar": "missed, with an error in a change of 23%, against a bar of 9% and 39% for predicting no change", "least_change_taken_as_resolved": "26%"}, "mean bond length": {"bar": "missed, with an error in a change of 2.7% among films, against a bar of 2% and 22% for predicting no change", "least_change_taken_as_resolved": "4%"}, "mean coordination number": {"bar": "missed, with an error in a change of 13% (15% among films), against a bar of 10% and 69% for predicting no change", "least_change_taken_as_resolved": "17%"}}}, "atoms_in_the_cell": {"Ba": 2, "Bi": 4, "Hf": 21, "O": 66, "Te": 8}, "density_g_per_cm3": 7.644, "youngs_modulus_gpa": 94.333, "mean_coordination": 5.714, "mean_bond_length_angstrom": 2.15, "formation_energy_ev_per_atom": -2.854, "bulk_modulus_gpa": 57.66, "shear_modulus_gpa": 38.43, "failures": [], "structure_from_the_learned_potential": {"cubic_cell_side_angstrom": 11.56, "positions_angstrom": {"Ba": [[5.031, 9.487, 1.403], [5.178, 3.627, 4.962]], "Bi": [[10.752, 2.572, 7.901], [0.15, 6.394, 8.988], [1.753, 0.043, 0.975], [8.296, 4.941, 9.061]], "Hf": [[2.021, 3.197, 10.157], [7.699, 1.274, 6.186], [7.413, 8.948, 7.063], [4.733, 1.491, 0.024], [8.419, 10.313, 4.284], [5.379, 7.446, 8.936], [5.47, 6.187, 2.326], [2.929, 3.79, 1.775], [8.378, 7.126, 3.54], [2.785, 6.858, 11.006], [7.935, 6.757, 0.333], [4.443, 2.065, 8.133], [3.042, 5.546, 7.359], [7.06, 1.204, 2.367], [5.198, 4.729, 10.988], [1.231, 11.536, 9.017], [2.036, 8.694, 7.562], [10.957, 5.609, 0.913], [4.631, 10.473, 9.532], [10.202, 10.695, 7.071], [5.252, 7.301, 5.321]], "O": [[4.304, 8.547, 10.316], [10.166, 10.668, 5.108], [4.16, 3.027, 10.039], [9.124, 1.73, 2.827], [2.77, 10.227, 8.772], [8.848, 8.631, 0.177], [8.418, 2.89, 5.329], [4.546, 6.519, 0.543], [1.423, 5.258, 2.134], [0.724, 6.433, 11.179], [2.46, 7.965, 1.224], [0.374, 3.833, 11.431], [11.486, 7.299, 2.192], [6.117, 9.369, 8.559], [3.726, 11.253, 11.267], [7.121, 0.437, 4.314], [9.477, 5.746, 10.913], [6.687, 5.242, 0.906], [7.885, 10.781, 6.34], [6.159, 2.065, 6.991], [0.132, 1.385, 1.387], [2.836, 4.745, 11.438], [4.015, 5.832, 5.604], [7.017, 1.516, 0.215], [3.351, 1.74, 6.022], [7.695, 8.542, 4.976], [0.119, 0.558, 7.461], [6.814, 6.738, 10.16], [2.563, 1.534, 8.836], [3.875, 7.573, 7.421], [0.314, 1.918, 9.813], [4.621, 11.444, 7.492], [5.183, 0.661, 1.874], [8.036, 10.823, 2.182], [6.44, 10.489, 10.984], [6.979, 7.65, 1.974], [2.521, 2.664, 3.489], [5.43, 0.886, 9.656], [9.309, 8.894, 3.019], [9.213, 6.238, 1.904], [0.767, 11.004, 10.863], [1.319, 6.836, 6.994], [10.903, 3.693, 4.536], [10.236, 3.797, 1.601], [4.786, 3.336, 0.939], [9.561, 6.191, 4.832], [9.203, 9.073, 7.803], [6.497, 7.111, 7.133], [6.653, 4.006, 9.843], [6.582, 6.108, 4.182], [4.145, 3.913, 7.501], [1.566, 4.703, 8.837], [2.623, 2.003, 0.439], [0.327, 9.729, 7.899], [4.06, 4.904, 2.914], [1.883, 7.669, 9.357], [1.804, 4.161, 5.943], [4.609, 7.738, 3.447], [2.666, 9.863, 5.945], [6.909, 3.047, 3.049], [9.177, 11.333, 11.331], [10.637, 5.03, 7.089], [9.218, 0.996, 7.51], [9.384, 3.191, 9.38], [4.115, 5.901, 9.466], [5.401, 9.351, 5.831]], "Te": [[8.9, 3.475, 3.519], [10.638, 2.432, 0.225], [1.749, 2.412, 5.218], [9.557, 9.972, 1.238], [1.69, 7.088, 2.725], [11.235, 5.4, 5.354], [7.578, 0.303, 10.388], [4.242, 10.86, 5.735]]}}, "structure_relaxed_by_dft": {"cubic_cell_side_angstrom": 11.464, "positions_angstrom": {"Ba": [[5.003, 9.401, 1.423], [5.08, 3.58, 4.907]], "Bi": [[10.719, 2.59, 7.868], [0.093, 6.387, 8.902], [1.738, 11.463, 1.012], [8.217, 4.888, 8.963]], "Hf": [[1.986, 3.153, 10.088], [7.649, 1.299, 6.128], [7.389, 8.873, 6.983], [4.694, 1.478, 0.045], [8.415, 10.26, 4.219], [5.34, 7.382, 8.838], [5.434, 6.105, 2.316], [2.856, 3.745, 1.761], [8.31, 7.083, 3.519], [2.762, 6.824, 10.908], [7.881, 6.707, 0.317], [4.393, 2.044, 8.073], [2.983, 5.5, 7.332], [7.011, 1.222, 2.35], [5.156, 4.686, 10.888], [1.204, 11.399, 8.979], [2.02, 8.636, 7.437], [10.886, 5.583, 0.923], [4.602, 10.378, 9.453], [10.131, 10.637, 6.993], [5.155, 7.237, 5.306]], "O": [[4.276, 8.469, 10.235], [10.175, 10.614, 5.03], [4.109, 3.0, 9.97], [9.055, 1.751, 2.874], [2.754, 10.114, 8.677], [8.776, 8.576, 0.141], [8.291, 2.96, 5.31], [4.534, 6.47, 0.52], [1.365, 5.22, 2.13], [0.71, 6.424, 11.071], [2.454, 7.903, 1.248], [0.375, 3.78, 11.374], [11.409, 7.283, 2.191], [6.093, 9.297, 8.482], [3.672, 11.157, 11.181], [7.058, 0.434, 4.289], [9.422, 5.716, 10.784], [6.654, 5.174, 0.898], [7.916, 10.707, 6.286], [6.081, 2.024, 6.917], [0.104, 1.352, 1.414], [2.815, 4.721, 11.345], [3.908, 5.761, 5.546], [6.972, 1.514, 0.213], [3.257, 1.669, 5.981], [7.671, 8.502, 4.919], [0.171, 0.563, 7.373], [6.757, 6.612, 10.048], [2.534, 1.49, 8.791], [3.866, 7.527, 7.304], [0.297, 1.834, 9.799], [4.583, 11.34, 7.419], [5.131, 0.653, 1.9], [8.024, 10.774, 2.131], [6.396, 10.419, 10.887], [6.916, 7.591, 1.953], [2.497, 2.612, 3.479], [5.397, 0.883, 9.585], [9.254, 8.839, 2.956], [9.148, 6.205, 1.878], [0.749, 10.783, 10.817], [1.278, 6.78, 6.88], [10.772, 3.631, 4.528], [10.139, 3.781, 1.609], [4.734, 3.311, 0.962], [9.527, 6.183, 4.805], [9.175, 8.972, 7.735], [6.465, 7.037, 7.061], [6.565, 3.902, 9.712], [6.524, 6.056, 4.167], [4.091, 3.877, 7.427], [1.498, 4.64, 8.759], [2.586, 1.977, 0.449], [0.325, 9.643, 7.851], [3.946, 4.912, 2.89], [1.914, 7.564, 9.205], [1.701, 4.023, 5.926], [4.55, 7.671, 3.429], [2.661, 9.789, 5.813], [6.829, 3.067, 3.009], [9.119, 11.237, 11.19], [10.514, 5.011, 7.034], [9.174, 1.036, 7.448], [9.342, 3.158, 9.372], [4.07, 5.846, 9.353], [5.382, 9.302, 5.771]], "Te": [[8.813, 3.508, 3.513], [10.516, 2.397, 0.263], [1.66, 2.301, 5.155], [9.526, 9.899, 1.185], [1.695, 7.025, 2.744], [11.168, 5.345, 5.315], [7.523, 0.326, 10.276], [4.231, 10.806, 5.652]]}}, "run_times": ["melt and quench on the learned potential PET-MAD-S 1.6 (with VASP's single points, to correct its pressure), 6 runs (98 to 103 atoms): 7,524 to 14,434 s each on 4 vCPUs (AMD EPYC).", "r²SCAN+rVV10 relaxation in VASP, 6 runs (98 to 103 atoms): 389 to 810 s each on 16 vCPUs (AMD EPYC, Intel Xeon).", "r²SCAN response to a field in VASP, 4 runs (98 to 101 atoms): 1,085 to 3,189 s each on 16 vCPUs (AMD EPYC, Intel Xeon).", "r²SCAN+rVV10 force constants in VASP, 4 runs (98 to 101 atoms): 500 to 925 s each on 16 vCPUs (AMD EPYC, Intel Xeon).", "r²SCAN+rVV10 elastic constants in VASP, 6 runs (98 to 103 atoms): 1,249 to 3,059 s each on 16 vCPUs (AMD EPYC, Intel Xeon).", "HSE06 levels in VASP, 4 runs (98 to 101 atoms): 315 to 520 s each on 16 vCPUs (AMD EPYC, Intel Xeon).", "r²SCAN optical spectrum in VASP, 4 runs (98 to 101 atoms): 903 to 1,223 s each on 16 vCPUs (AMD EPYC).", "r²SCAN response to a field in VASP (again, by damped steps, as the Born charges had missed their sum rule), 2 runs (100 atoms): 2,678 to 3,795 s each on 16 vCPUs (AMD EPYC)."]}